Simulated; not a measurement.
{"formula": "Mn2PdTe4", "space_group": "Fd-3m", "property": "band gap", "method": {"name": "HSE06, without phonons or spin–orbit coupling", "program": "dft", "known_error": "In our tests HSE06 left no gap in two magnets that are measured to have one of about 1 eV or more."}, "notes": ["The calculation keeps the crystal's symmetry, so it could miss a gap that needs orbitals or charges to order, or atoms to pair.", "Spin–orbit coupling, which is left out, can open a gap in a partly filled 4d or 5d shell.", "The remaining notes are on the crystal's structure and ground state.", "r²SCAN+rVV10 can give a metal moments that are too large, or that the real one lacks, and can choose the wrong order."], "structure": {"origin_choice": 2, "cell": {"a": 11.283}, "sites": [["Mn", "16c", 0, 0, 0], ["Pd", "8b", 0.375, 0.375, 0.375], ["Te", "32e", 0.242, 0.242, 0.242]], "relaxed_in": "r²SCAN+rVV10", "starting_structure": "a calculated one from the Alexandria database"}, "values": {"band_gap_eV": 0.0}, "ground_state": {"method": "r²SCAN+rVV10", "program": "dft", "energy_above_hull_meV_per_atom": 78, "band_gap_eV": 0.0, "band_gap_with_spin_orbit_eV": 0.0, "magnetic_order": "ferrimagnetic"}, "notes_on_the_results": {"notes": ["Neither spin has a gap at the Fermi level in HSE06.", "The remaining notes are on the crystal's structure and ground state.", "Another structure of this formula, one from Alexandria in space group C2/m, lies 28 meV per atom below the crystal."]}, "run_times": {"this_property": ["HSE06 single point with band energies, 2 runs (14 atoms, 4×4×4 k-mesh, bands at 4 k-points, spin-polarised): 86 to 88 s each on 32 vCPUs (Intel Xeon).", "PBEsol+U single point, 2 runs (14 atoms, 2×2×2 k-mesh, spin-polarised): 9 s each on 4 vCPUs (Intel Xeon).", "PBEsol+U search for the lowest filling of the orbitals (14 atoms, 2×2×2 k-mesh, spin-polarised, light settings): 13 s on 4 vCPUs (Intel Xeon).", "Together these used 95 vCPU-minutes."]}}